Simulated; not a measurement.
{"formula": "LiSbF6", "space_group": "R-3", "property": "surface energy and band edges", "of": {"face": "(0 1 -1 2)", "termination": "F, with 2 F at 1.34 Å beneath it as cut"}, "method": {"name": "r²SCAN on a slab, with HSE06 for the band edges that are marked so", "program": "dft", "known_error": "In our tests on ten faces, ionisation energies were on average 0.4 eV off in HSE06 and 0.8 in r²SCAN, and up to 1.1 and 1.7 too low (MgO), and seven faces' affinities 0.3 and 0.4 eV off on average, and up to 0.9 and 1.2; the surface energy is untested."}, "notes": ["The band edges are the crystal's own, and leave out the face's states in the gap.", "The cut parts a slightly buckled plane of atoms, and a face that ends in the whole plane can have very different values.", "The cut breaks 7.3 Li–F (2.01 Å) bonds per nm², for the two new faces together.", "The slab is bare and stoichiometric. A learned potential (PET-OMat) chose its cut and starting positions, from which r²SCAN relaxed it, with its middle held. A reconstruction may have been missed.", "The values leave out spin–orbit coupling.", "The remaining notes are on the crystal's structure and ground state.", "The gap of a halide in r²SCAN is typically 25 to 35% too narrow, by our tests."], "caution": "Some of these results are doubtful; see the notes after them.", "structure": {"cell": {"a": 5.09, "c": 13.609}, "sites": [["Li", "3a", 0, 0, 0], ["Sb", "3b", 0, 0, 0.5], ["F", "18f", 0.0113, 0.3856, 0.2471]], "relaxed_in": "r²SCAN", "starting_structure": "a calculated one from the Materials Project", "slab": {"atoms": 40, "thickness_A": 18.5, "surface_cell": {"a": 5.09, "b": 5.4, "gamma": 90.0}}}, "values": {"surface_energy_J_per_m2": 0.16, "ionisation_energy_eV": 11.22, "electron_affinity_eV": 4.96, "ionisation_energy_hse06_eV": 12.43, "electron_affinity_hse06_eV": 4.67, "gap_at_face_eV": 5.93, "filled_surface_states_above_valence_top_eV": 0.32, "tensile_surface_stress_averaged_over_directions_N_per_m": 0.2, "outer_atoms_move_out_from_slab_middle_A": {"F": 0.09}}, "ground_state": {"method": "r²SCAN", "program": "dft", "energy_above_hull_meV_per_atom": 0, "magnetic_order": "none"}, "notes_on_the_results": {"notes": ["The gap is wider than any in our tests, so the band edges may be off by more than in those.", "The remaining notes are on the crystal's structure and ground state.", "Learned potentials relaxed some other structures of this formula and put them higher, and DFT didn't calculate them, so one may still be lower."]}, "run_times": {"this_property": ["The learned potential PET-OMat, first guess at the structure, which DFT may not use (8 atoms): 10 s on 4 vCPUs (AMD EPYC).", "The learned potential PET-OMat, screening and relaxations of candidate slabs, 3 runs (at most 128 atoms): from 84 s (1 face) to 8.1 min (14 faces) on 16 vCPUs, summing to 11 min.", "r²SCAN relaxation in a fixed cell, 6 runs (cell with vacuum): from 8 s (24 atoms, 12 k-points, 5 steps) to 25 s (80 atoms, 8 k-points, 3 steps) on 16 vCPUs (AMD EPYC), summing to 1.8 min.", "r²SCAN single point, 6 runs: from 6 s (8 atoms, 108 k-points) to 22 s (24 atoms, 16 k-points, cell with vacuum) on 4 vCPUs (AMD EPYC), summing to 81 s.", "r²SCAN single point, 6 runs (cell with vacuum): from 8 s (48 atoms, 6 k-points) to 32 s (80 atoms, 12 k-points) on 16 vCPUs (AMD EPYC), summing to 99 s.", "r²SCAN single point with band energies, 3 runs (cell with vacuum): from 26 s (40 atoms, 16 k-points, bands at 38 k-points) to 59 s (80 atoms, 12 k-points, bands at 29 k-points) on 16 vCPUs (AMD EPYC), summing to 2.1 min.", "r²SCAN single point with band energies (8 atoms, 4×4×4 k-mesh, bands at 1 k-point): 6 s on 4 vCPUs (AMD EPYC).", "HSE06 single point with band energies (8 atoms, 4×4×4 k-mesh, bands at 1 k-point): 8 s on 16 vCPUs (AMD EPYC).", "HSE06 single point, 3 runs (cell with vacuum): from 21 s (24 atoms, 9 k-points) to 44 s (32 atoms, 6 k-points) on 16 vCPUs (AMD EPYC), summing to 1.8 min.", "Together these used 5.0 vCPU-hours.", "These runs were for 3 cuts of its faces together."]}}